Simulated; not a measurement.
{"formula": "CaPtGeO6", "space_group": "P-31c", "property": "magnetocrystalline anisotropy and orbital moments", "method": {"name": "r²SCAN with spin–orbit coupling, by second variation with a local stand-in for r²SCAN's exchange–correlation kernel in the spins' response", "program": "dft", "known_error": "Our tests hardly cover such a crystal, and so don't give its error."}, "notes": ["These values belong to the calculated collinear order, which may well not be the real one, and another order would have others.", "Orbital moments are means over a site's atoms, within atomic spheres, in second variation, and positive where parallel to the atom's spin.", "With so heavy an element, second variation can be a third off a self-consistent result.", "With 4d and 5d ions we have set three insulators against measurements, whose sizes are uncertain by a factor of two or three. For SrRu₂O₆ and NaOsO₃ r²SCAN gave the measured easy axis, but a smaller size, by up to about five times, or fifteen with canting left out. For (NH₄)₂ReF₆, with rubidium standing in for its ammonium, it gave about twice the size that a powder's susceptibility suggests, and the other sign.", "The finest k-mesh has 2,025 points, with 128 empty bands and a smearing of 0.05 eV.", "The anisotropy is for 0 K, and includes the dipolar energy. We haven't tested the orbital moments against measurements.", "The remaining notes are on the crystal's structure and ground state.", "With spin–orbit coupling a gap in r²SCAN is usually too narrow, so it needn't be nearer the real one than the gap without.", "The magnetic orders were compared without spin–orbit coupling, which is strong on Pt, and can change which is lowest.", "r²SCAN can choose the wrong magnetic order, or give one to a crystal that really has none."], "caution": "Some of these results are doubtful; see the notes after them.", "structure": {"cell": {"a": 5.067, "c": 10.054}, "sites": [["Ca", "2b", 0, 0, 0], ["Pt", "2c", "1/3", "2/3", 0.25], ["Ge", "2d", "2/3", "1/3", 0.25], ["O", "12i", 0.0089, 0.3682, 0.6469]], "relaxed_in": "r²SCAN", "starting_structure": "a calculated one from the Alexandria database"}, "values": {"anisotropy_constant_MJ_per_m3": -3.27, "anisotropy_energy_meV_per_magnetic_atom": -2.3, "easy_plane_at_right_angles_to": "c", "direction_is_clear_of_the_known_error": null, "orbital_moments_μB": {"spins along c": {"Pt": 0.069, "O": 0.011}, "spins along [1 −1 0]": {"Pt": 0.118, "O": 0.013}}}, "ground_state": {"method": "r²SCAN", "program": "dft", "energy_above_hull_meV_per_atom": 99, "magnetic_order": "antiferromagnetic"}, "notes_on_the_results": {"notes": ["In the calculated order, spins are parallel out to 5.07 Å, and opposed in all of the Pt–Pt pairs at 5.82 Å and in all at 7.71 Å. The real crystal's pattern can be another.", "These values may be far off, even in sign, since it is an insulator whose Pt has 3 of one spin's d orbitals, and 3 of the other's, over 80% full.", "Spin–orbit coupling is added to the collinear state by second variation. In r²SCAN the spin moments within atomic spheres are Pt ±0.48, O ±0.20 μB. Without spin–orbit coupling, and on a rough k-mesh, the gap is about 0.2 eV.", "The spins come out lying in the plane at right angles to c. Along c they cost 2.28 meV per magnetic atom more, so K = −3.27 MJ/m³, to within about 0.65 from the k-points and their smearing.", "In meV per magnetic atom, the energy along [1 −1 0] less that along c is made of −2.27 from spin–orbit coupling in second variation and −0.01 from the dipolar fields of every atom's moment, an anion's too (without a sample's shape). Half the change in each element's spin–orbit energy is Ca +0.03, Pt −1.69, Ge −0.04, O +0.09. That splits what two elements cause together equally between them, and would add up to the first part if second order were exact.", "The remaining notes are on the crystal's structure and ground state.", "Without a U, the gap in r²SCAN of a compound with moments on an open d shell can be several times too narrow.", "By the formula's charges, its Pt has four 5d electrons, and in an octahedron spin–orbit coupling usually leaves such an ion with no moment (J = 0). So the real crystal may well have no moments on Pt, and no order of them. In our tests K₂OsBr₆ and Ba₂YIrO₆ kept their moments even with the coupling, though both are really non-magnetic (Warzanowski et al., doi:10.1103/PhysRevB.108.125120, 2023; and Hammerath et al., arXiv:1707.06027, 2017)."]}, "run_times": {"this_property": ["r²SCAN single point with force-theorem magnetic anisotropy (18 atoms, 75 k-points, spin-polarised): 1.7 min on 4 vCPUs (AMD EPYC).", "r²SCAN single point with force-theorem magnetic anisotropy, 2 runs (18 atoms, 75 k-points, spin-polarised): 1.8 min (600-point k-mesh for the non-self-consistent bands) and 3.8 min (2,025-point k-mesh for the non-self-consistent bands) on 16 vCPUs (AMD EPYC).", "pymatgen, Ewald sums of magnetic dipoles: 1 s on 4 vCPUs (AMD EPYC).", "Together these used 96 vCPU-minutes."]}}